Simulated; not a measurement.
{"formula": "Tl3AsS4", "space_group": "Pnma", "property": "relaxed structure and ground state", "method": {"name": "PBE0", "program": "dft", "in_general": "The crystal is relaxed with density functional theory in a plane-wave PAW code, using PBE0, a hybrid functional with a quarter of exact exchange, with spin. DFT starts from a learned potential's guess (PET-MAD or PET-OMat) where that lies near the starting structure, and from the starting structure too where the guess goes far. A few collinear magnetic orders are tried wherever a moment survives, and the relaxation keeps the starting symmetry unless such an order lowers it. All this is at 0 K, for perfectly ordered crystals, without zero-point energy, spin–orbit coupling, a Hubbard U or long-range dispersion forces. Here r²SCAN relaxes each crystal first and searches its magnetic orders. PBE0 then relaxes it again on a coarser k-mesh, and its energy is corrected to the usual mesh by the change that r²SCAN shows between the two. In HSE06, where we tested it, that leaves an error of about 2 meV per atom in an insulator, and up to 20 in a metal. Where both functionals give a crystal no moments and a gap of over 0.15 eV, and r²SCAN shows that the coarser mesh displaces its structure, that is corrected in the same way.", "caveats": ["Here k is in the reciprocal axes of the conventional cell. PBE0 is meant for wide gaps. In our tests, those that it put under 5 eV were 0.5 eV too wide on average, though ZnO's and AgCl's were a little too narrow.", "Spin–orbit coupling, which is left out, may narrow this gap. In our tests on 202 insulators with thallium, pooled over methods from PBE and r²SCAN to hybrids and G₀W₀, it took 0.15 eV off the gap in the median, and up to 1.0."]}, "structure": {"cell": {"a": 9.204, "b": 11.12, "c": 9.299}, "sites": [["Tl", "4c", 0.0951, 0.25, 0.1091], ["Tl", "8d", 0.0726, 0.5558, 0.3044], ["As", "4c", 0.2183, 0.25, 0.5271], ["S", "4c", 0.1922, 0.25, 0.7608], ["S", "4c", 0.5028, 0.25, 0.0648], ["S", "8d", 0.1604, 0.5912, 0.9666]], "relaxed_in": "PBE0", "starting_structure": "a measured one from the Crystallography Open Database", "before_relaxation": {"space_group": "Pnma", "cell": {"a": 8.894, "b": 10.855, "c": 9.079}, "sites": [["Tl", "4c", 0.1163, 0.25, 0.1094], ["Tl", "8d", 0.0612, 0.5494, 0.3042], ["As", "4c", 0.2193, 0.25, 0.5256], ["S", "4c", 0.194, 0.25, 0.7662], ["S", "4c", 0.496, 0.25, 0.068], ["S", "8d", 0.1557, 0.5869, 0.9646]]}}, "values": {"volume_Å3_per_atom": 29.74, "density_g_per_cm3": 5.7, "formation_energy_eV_per_atom": -0.357, "band_gap_eV": 3.34, "least_direct_gap_eV": 3.38, "magnetic_order": "none"}, "measured": ["Measured at an unlisted temperature: a = 8.894 Å, b = 10.855 Å and c = 9.079 Å (Wilson et al., American Mineralogist 78, 1096, 1993; COD 9001566). The relaxed volume is 8.6% larger. In the measured cell, the relaxed fractional coordinates put every atom within 0.19 Å of its measured place."], "notes_on_the_results": {"notes": ["Relaxed Tl₃AsS₄: space group Pnma, 32 atoms in the primitive cell, 29.74 Å³ per atom, 5.70 g/cm³", "Neighbours: Tl1 has 4 S (2 at 3.02, 1 at 3.15 and 1 at 3.36 Å) [TlS₄, with angles of 71, 89, 91 and 180°; 1 more S at 3.77 Å]. Tl2 has 7 S at 3.08 to 3.69 Å [1 more S at 4.37 Å]. As has 4 S (3 at 2.16 and 1 at 2.19 Å) [AsS₄ tetrahedron]. S1 has 1 As at 2.19 Å and 5 Tl (2 at 3.08, 2 at 3.31 and 1 at 3.36 Å). S2 has 1 As at 2.16 Å and 6 Tl at 3.15 to 3.77 Å. S3 has 1 As at 2.16 Å and 4 Tl at 3.02 to 3.69 Å. The shortest Tl–As distance is 3.69 Å and Tl–Tl 3.86 Å.", "Formation energy: −0.357 eV per atom, from hcp Tl (space group P6_3/mmc), grey As (space group R-3m) and orthorhombic S₈ (space group Fddd).", "Magnetism: no moments.", "r²SCAN had relaxed the crystal to 28.54 Å³ per atom.", "Band gap (PBE0): 3.34 eV, indirect, from the zone-boundary point k = (0, 0, 0.5) to a point near k = (0.19, 0, 0). The least direct gap is 3.38 eV, at a point near k = (0.15, 0, 0). Spin–orbit coupling, which is left out, may narrow this gap. In our tests on 202 insulators with thallium, pooled over methods from PBE and r²SCAN to hybrids and G₀W₀, it took 0.15 eV off the gap in the median, and up to 1.0. On this structure r²SCAN's gap is 2.14 eV, and its least direct gap is 2.19 eV. Here k is in the reciprocal axes of the conventional cell. PBE0 is meant for wide gaps. In our tests, those that it put under 5 eV were 0.5 eV too wide on average, though ZnO's and AgCl's were a little too narrow."]}, "run_times": {"this_calculation": ["The learned potential PET-MAD, first guess at the structure, which DFT may not use (32 atoms): 12 s on 4 vCPUs (Intel Xeon).", "r²SCAN single point, 2 runs (32 atoms): 26 s (18 k-points, spin-polarised) and 28 s (54 k-points) on 16 vCPUs (Intel Xeon).", "r²SCAN single point (32 atoms, 8 k-points): 16 s on 4 vCPUs (AMD EPYC).", "r²SCAN relaxation, 2 runs (32 atoms): 17 s (54 k-points, 2 steps) and 19 s (18 k-points, 7 steps) on 16 vCPUs (AMD EPYC).", "PBE0 relaxation (32 atoms, 8 k-points, 7 steps): 1.7 min on 32 vCPUs (AMD EPYC).", "r²SCAN single point with band energies, 3 runs (32 atoms, 18 k-points): from 13 s (bands at 14 k-points) to 34 s (bands at 29 k-points) on 16 vCPUs, summing to 68 s.", "PBE0 single point with band energies (32 atoms, 8 k-points, bands at 3 k-points): 69 s on 32 vCPUs (Intel Xeon).", "Together these used 2.3 vCPU-hours."]}}